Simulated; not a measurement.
{"formula": "BaAu2In2", "space_group": "I4/mmm", "property": "orbital make-up of the electronic states", "method": {"name": "r²SCAN, with Löwdin's projections of the states", "program": "our DFT code", "known_error": "In our tests on 61 crystals, our DFT code and VASP agreed within 0.05 eV on a centre and 1 point on a share nine times in ten, but another choice of orbitals often changes a share by 10 to 60% of itself, and typically moves a centre by 0.1 eV, or by 0.3 for an early metal's d and 0.7 for a metal's p."}, "notes": ["Our DFT code projects the states on free atoms' orbitals, made orthogonal by Löwdin's method, and our own script averages over energy, so counts and shares are approximate.", "A shell's centre is the mean energy of the middle 80% of its filled states, over all its element's atoms, and its marks are the means around their 10% and 90% points. Its count includes its share of the bonds, so a formally empty shell has one too.", "Energies are from the Fermi level, and states are counted down to −12 eV, or −17 for Ba 5p, In 5s and In 5p. A shell may have gaps between its marks, so its centre is a mean and needn't be a level. Weight in a distant band can pull a mark far out, and the centre too.", "Densities of states are of both spins, and are converged to about 5%, except beside narrow peaks and in dips. Those at the Fermi level are averaged over about 0.1 eV, so beside a steep edge they take in its tail.", "The rest of the states lies in shells that aren't named, such as most elements' outer s, or in no orbital, as between the atoms. Most metals' empty p shells aren't projected on, so their neighbours' counts and shares take in part of that weight.", "The empty d shell of Ba is projected on for the shares, and not for the counts.", "The d shell of Ba is wide enough to take in part of the neighbours' states, so its weight at the Fermi level can be too high.", "These states are calculated without spin–orbit coupling, which would split Au 5d, Ba 5p and In 5p."], "structure": {"cell": {"a": 4.642, "c": 12.181}, "sites": [["Ba", "2a", 0, 0, 0], ["Au", "4e", 0, 0, 0.3839], ["In", "4d", 0, 0.5, 0.25]], "relaxed_in": "r²SCAN", "starting_structure": "a calculated one from the Alexandria database"}, "values": {"filled_shells": {"Ba 5p": {"electrons_per_atom": 6.0, "centre_eV": -13.71, "lower_mark_eV": -13.8, "upper_mark_eV": -13.4}, "Au 5d": {"electrons_per_atom": 9.7, "centre_eV": -4.64, "lower_mark_eV": -5.5, "upper_mark_eV": -3.6}, "In 5s": {"electrons_per_atom": 1.4, "centre_eV": -5.33, "lower_mark_eV": -8.3, "upper_mark_eV": -1.4}, "In 5p": {"electrons_per_atom": 2.3, "centre_eV": -3.0, "lower_mark_eV": -7.3, "upper_mark_eV": -0.3}}, "states_at_the_fermi_level_per_eV_per_atom": 0.6, "mean_states_per_eV_per_atom_in_ranges_from_the_fermi_level": {"−1.5 to 0 eV": 0.44, "−0.3 to 0 eV": 0.59, "0 to 0.3 eV": 0.51, "0 to 1.5 eV": 0.41}, "shares_at_the_fermi_level_percent": {"In 5p": 50, "Ba 5d": 24, "Au 5d": 8, "In 5s": 4, "the rest": 14}, "states_at_the_fermi_level_per_eV_per_atom_of_its_element": {"Ba 5d": 0.72, "Au 5d": 0.13, "In 5s": 0.058, "In 5p": 0.75}}, "ground_state": {"method": "r²SCAN", "program": "our DFT code", "energy_above_hull_meV_per_atom": 10, "magnetic_order": "none"}, "notes_on_the_results": {"notes": ["Within 1.5 eV of the Fermi level the density of states, per eV and atom and averaged over about 0.1 eV, is highest (0.62) at −0.05 eV. Within 1.5 eV of the Fermi level it is lowest (0.32) at the upper end of that range.", "The remaining notes are on the crystal's structure and ground state.", "The crystal lies 10 meV per atom above another structure of this formula, a measured one (COD 4308151) in space group Pnma."]}, "run_times": {"this_property": ["Our DFT code, r²SCAN single point with density of states, 2 runs (5 atoms, 8×8×8 k-mesh, 15×15×15 k-mesh for the density of states): 35 s each on 4 vCPUs (AMD EPYC).", "Of these, the runs added for the analysis of the shells (methods run: r²SCAN) used 2.3 vCPU-minutes.", "Of these, the runs added for the analysis of the Fermi level (methods run: r²SCAN) used 2.3 vCPU-minutes.", "A calculation may also rest on runs that weren't added for it."]}}